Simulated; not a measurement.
{"formula": "Ba3Bi2Se6", "space_group": "C2/m", "property": "Bader charges", "method": {"name": "r²SCAN+rVV10, with Bader's analysis of the density", "program": "our DFT code", "known_error": "In our tests on over 100 crystals, our DFT code's and VASP's mean charges of an element differed by 0.01 e in the median, and by about 0.3 e at most, in perchlorates, where our DFT code's match a calculation with all the electrons."}, "notes": ["Sites are numbered by element in the order of the structure's list, and are given only where an element's atoms differ by 0.05 e or more.", "A Bader charge is not an oxidation state: in a salt it's usually smaller, and in an alloy it also counts how the atoms share the space.", "Our own script averages the atoms' charges, and gives any maximum of the density on a bond between two like atoms of a non-metal or metalloid to those atoms.", "The values leave out spin–orbit coupling.", "The remaining notes are on the crystal's structure and ground state.", "The ground state's band edges weren't searched for again with spin–orbit coupling, so its gap with that may be too wide. The ground state's two gaps alone don't show whether spin–orbit coupling has inverted the bands.", "Without spin–orbit coupling, the gap in r²SCAN+rVV10 of a compound of Pb, Bi or Po can be far wider than the real one, as it is in PbTe and Bi₂Te₃.", "With spin–orbit coupling a gap in r²SCAN+rVV10 is usually too narrow, unless the bands are inverted, so it needn't be nearer the real one than the gap without."], "values": {"mean_charges_e": {"Ba": 1.44, "Bi": 1.15, "Se": -1.1}, "charges_of_unlike_sites_e": {"Bi1": 1.18, "Bi2": 1.13, "Se1": -1.27, "Se2": -1.04, "Se3": -1.11, "Se4": -1.0, "Se5": -1.18, "Se6": -1.08, "Se7": -1.1}, "mean_basin_volumes_Å3": {"Ba": 27.9, "Bi": 25.4, "Se": 37.8}}, "structure": {"cell": {"a": 14.861, "b": 4.388, "c": 22.179, "beta": 92.66}, "sites": [["Ba", "4i", 0.0943, 0, 0.3674], ["Ba", "4i", 0.1573, 0, 0.7623], ["Ba", "4i", 0.3656, 0, 0.0455], ["Bi", "4i", 0.1001, 0, 0.1372], ["Bi", "4i", 0.3663, 0, 0.4498], ["Se", "2a", 0, 0, 0], ["Se", "2c", 0, 0, 0.5], ["Se", "4i", 0.1896, 0, 0.2462], ["Se", "4i", 0.256, 0, 0.5797], ["Se", "4i", 0.275, 0, 0.9042], ["Se", "4i", 0.4383, 0, 0.34], ["Se", "4i", 0.4789, 0, 0.1719]], "relaxed_in": "r²SCAN+rVV10", "starting_structure": "a calculated one from the Open Quantum Materials Database"}, "ground_state": {"method": "r²SCAN+rVV10", "program": "our DFT code", "energy_above_hull_meV_per_atom": 50, "magnetic_order": "none"}, "run_times": {"this_property": ["Our DFT code, r²SCAN+rVV10 single point with Bader charges (22 atoms, 54 k-points): 36 s on 16 vCPUs (AMD EPYC)."]}}